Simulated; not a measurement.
{"formula": "Ta4MoFe", "space_group": "P4/mmm", "property": "plasma frequency and Fermi velocity", "method": {"name": "r²SCAN", "program": "The DFT code and BoltzTraP2 26.3.1", "known_error": "In our tests on 28 metals, its plasma frequencies missed the measured ones by 13% in the median and were mostly too high, most of all in the magnets Fe and FeSn, at 1.7 and 2.6 times the measured."}, "notes": ["BoltzTraP2 interpolated the bands from 288 irreducible k-points. The sums over the Fermi surface are at 300 K, without spin–orbit coupling. The plasma frequency is Drude's, unscreened. All electrons are taken to have one mean free path λ, which isn't calculated. Correlations that make electrons heavier are left out.", "These are the figures of the magnetic order that is given, and can change much with that order.", "The remaining notes are on the crystal's structure and ground state.", "r²SCAN puts the magnetic metals Cr, Fe and Co too low in energy beside many of their compounds, so one that has been made can seem unstable, most of all where that element is among its competing phases.", "r²SCAN can give a metal moments that are too large, or that the real one lacks, and can choose the wrong order."], "structure": {"cell": {"a": 3.176, "c": 9.739}, "sites": [["Ta", "2g", 0, 0, 0.347], ["Ta", "2h", 0.5, 0.5, 0.1638], ["Mo", "1a", 0, 0, 0], ["Fe", "1d", 0.5, 0.5, 0.5]], "relaxed_in": "r²SCAN", "starting_structure": "a calculated one from the Alexandria database"}, "values": {"plasma_frequency_eV": 5.02, "rms_fermi_velocity_1e5_m_per_s": 5.32, "resistivity_times_mean_free_path_1e-16_ohm_m2": 11.3, "lowest_plasma_frequency_eV": 2.83, "highest_plasma_frequency_eV": 5.81, "resistivity_times_mean_free_path_along_best_axis_1e-16_ohm_m2": 8.31, "resistivity_times_mean_free_path_along_worst_axis_1e-16_ohm_m2": 38.4}, "ground_state": {"method": "r²SCAN", "program": "dft", "energy_above_hull_meV_per_atom": 17, "magnetic_order": "antiferromagnetic"}, "notes_on_the_results": {"notes": ["The plasma frequency is 5.81 eV in the ab plane and 2.83 along c, with a root mean square of 5.02. On their own k-mesh, these sums have 0.56 states per eV and atom at the Fermi level.", "The resistivity times λ is 8.31 × 10⁻¹⁶ Ω m² in the ab plane and 38.4 along c, with a harmonic mean of 11.3."]}, "run_times": {"this_property": ["r²SCAN single point with band energies, 5 runs (12 atoms, 484 k-points, spin-polarised): from 24 s (bands at 63 k-points) to 52 s (bands at 320 k-points) on 16 vCPUs (AMD EPYC), summing to 2.9 min.", "BoltzTraP2, band interpolation and Boltzmann transport, 3 runs (12 atoms, 26 bands): from 11 s (63 irreducible k-points) to 12 s (126 irreducible k-points) on 4 vCPUs (AMD EPYC), summing to 34 s.", "Together these used 49 vCPU-minutes."]}}